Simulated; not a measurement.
{"formula": "FeF2", "space_group": "P4_2/mnm", "property": "the elastic constants, and the bulk, shear and Young's moduli", "method": {"name": "small strains, starting from the crystal as relaxed in PBE", "program": "our DFT code", "run_in": "PBE", "as_run": ["Our DFT code strained the relaxed crystal, in PBE."], "in_general": "The cell is strained slightly along each independent direction, its atoms are relaxed, and the elastic constants are read from the stresses, in the ground state's own method and magnetic order. The moduli are Hill's means for a dense polycrystal at 0 K. They say how a perfect crystal gives at first, and nothing of when it yields or breaks. Our DFT code, VASP or ABINIT gives the forces and stresses, and our own scripts fit the constants to them. Outside our DFT code they also relax the atoms, and they correct VASP's stress for its cutoff."}, "notes": ["Our DFT code strained the relaxed crystal, in PBE."], "structure": {"cell": {"a": 4.728, "c": 3.355}, "sites": [["Fe", "2a", 0, 0, 0], ["F", "4f", 0.2983, 0.2983, 0]], "relaxed_in": "PBE", "starting_structure": "a measured one from the Crystallography Open Database"}, "values": {"bulk_modulus_in_GPa": 95, "shear_modulus_in_GPa": 32, "Young's_modulus_in_GPa": 85}, "notes_on_the_results": {"notes": ["Elastic constants in GPa (atoms relaxed under strains of about 1%, x along a and y in the plane of a and b): C₁₁ = 113, C₁₂ = 83.9, C₁₃ = 79.7, C₃₃ = 151, C₄₄ = 32.1, C₆₆ = 68.2.", "A polycrystal, by Hill's mean: bulk modulus 95.2 GPa, shear modulus 31.6 GPa, Young's modulus 85.4 GPa, Poisson's ratio 0.35."]}, "run_times": {"this_calculation": ["Our DFT code, PBE relaxation in a fixed cell for the elastic constants, 5 runs (6 atoms, 3,920 k-points, spin-polarised): from 14 s (1 step) to 3.2 min (3 steps) on 16 vCPUs, summing to 7.2 min."]}}